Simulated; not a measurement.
{"formula": "CdGeAs2", "space_group": "I-42d", "property": "the electronic and static permittivities, Born charges and optical vibrations at Γ", "method": {"name": "the dielectric response, starting from the crystal as relaxed in r²SCAN", "program": "our DFT code", "as_run": ["Our DFT code calculated the response to a field and the vibrations at Γ by perturbation theory in r²SCAN, for the relaxed crystal. The k-mesh may be coarse for the vibrations. It wasn't refined further, since a small error in their forces would change the static permittivity by under 4%."], "in_general": "Perturbation theory gives the electronic permittivity and, except in most magnets, the Born charges. Where it can't take the ground state's functional, another stands in. Harmonic vibrations give the ions' part. Against measurements, r²SCAN's electronic permittivity was typically 5% off (HSE06's 2%), at worst 31% high or 66% low, and the top frequency 3%. Across 120 crystals, r²SCAN's static permittivity was typically 4% off below 20, and 21% above. Our DFT code gives the electrons' response and force constants. A repeat uses VASP. Our own scripts take slopes where runs give only forces or Berry phases, impose symmetry and sum rules, find the modes, and apply Gonze and Lee's formulas.", "caveats": ["In our tests r²SCAN's ε∞ was 7% above measurement in GaAs, but 29% in Cu₂O, whose band edge has d states."]}, "notes": ["Our DFT code calculated the response to a field and the vibrations at Γ by perturbation theory in r²SCAN, for the relaxed crystal. The k-mesh may be coarse for the vibrations. It wasn't refined further, since a small error in their forces would change the static permittivity by under 4%."], "caution": "Some of these results are doubtful; see the notes after them.", "values": {"electronic_permittivity": null, "static_permittivity": null, "refractive_index": null, "birefringence": null, "lowest_optical_vibration_at_Γ_in_cm⁻¹": null, "highest_vibration_at_Γ_without_the_longitudinal_shift_in_cm⁻¹": null, "highest_vibration_at_Γ_with_the_longitudinal_shift_in_cm⁻¹": null}, "structure": {"cell": {"a": 5.982, "c": 11.297}, "sites": [["Cd", "4a", 0, 0, 0], ["Ge", "4b", 0, 0, 0.5], ["As", "8d", 0.2787, 0.25, 0.125]], "relaxed_in": "r²SCAN", "starting_structure": "a calculated one from the Materials Project"}, "notes_on_the_results": {"notes": ["This tool's values are printed only as calculated, and are too unsure to count as results. In r²SCAN the least direct gap is only 0.10 eV, which is under the limit that we set for relying on the response to a field. The response to a field didn't converge with the k-points. Our DFT code puts the error of ε∞ at 32.", "Electronic permittivity ε∞, with the ions held: 14.45 in the plane of a and b and 16.35 along c, with a mean of 15.08. Well below the gap and above the vibrations, the mean gives a refractive index of 3.883, and the birefringence is 0.243, with the higher index for a field along c. In r²SCAN, whose gaps are usually too narrow, the least direct gap is only 0.10 eV, so the index and the figures that follow from it may be too large. In our tests r²SCAN's ε∞ was 7% above measurement in GaAs, but 29% in Cu₂O, whose band edge has d states.", "Born charges in e, as means over directions: Cd +2.21 (principal values +1.90, +2.36 and +2.36), Ge +2.01, As −2.11.", "Static permittivity, with the ions free and the cell held: 17.0 in the plane of a and b and 18.4 along c, with a mean of 17.5. Of the 2.39 that the ions add to the mean, 0.72 comes from the vibration at 262 cm⁻¹ (kinetic energy 54% Ge and 45% As), 0.42 from that at 155 cm⁻¹ (47% Cd, 30% Ge and 23% As) and 0.40 from that at 199 cm⁻¹ (74% As and 22% Cd). The lowest vibration that adds 0.1 or more is at 94 cm⁻¹ (39% As, 37% Ge and 24% Cd), and adds 0.16. The polar vibrations' mean frequency, weighted by what each adds and taken over inverse squares, is 168 cm⁻¹. That leaves out those under 70 cm⁻¹, which together add only 0.05.", "Optical vibrations at Γ, without the longitudinal shift, in cm⁻¹: 47* (×2), 70*, 73, 94* (×2), 155* (×2), 182, 188, 191, 194* (×2), 199*, 203, 248, 249* (×2), 260*, 262* (×2). Those marked * are infrared-active. The lowest one's kinetic energy is 63% Cd and 32% As, and the highest one's 54% Ge and 45% As. With the field that a long polar wave brings, the highest frequency in any direction is 272 cm⁻¹."], "on_the_method": {"caveats": ["This tool's values are printed only as calculated, and are too unsure to count as results.", "In r²SCAN, whose gaps are usually too narrow, the least direct gap is only 0.10 eV, so the index and the figures that follow from it may be too large."]}}, "run_times": {"this_calculation": ["Our DFT code, r²SCAN DFPT Γ-point phonons, permittivity and Born charges with their ground state (8 atoms, 200 k-points, 800-point k-mesh for the field's response in a reduced basis): 11 min on 16 vCPUs (Intel Xeon).", "Our DFT code, r²SCAN DFPT permittivity and Born charges with their ground state (8 atoms, 800 k-points, 1,920-point k-mesh for the field's response in a reduced basis): 24 min on 32 vCPUs (AMD EPYC).", "Together these used 16 vCPU-hours."]}}